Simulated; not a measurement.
{"formula": "AcBiO4", "space_group": "P2_1/c", "property": "relaxed structure and formation energy", "method": {"name": "r²SCAN", "program": "our DFT code", "known_error": "On oxides and halides in our tests, it missed measured formation enthalpies by 0.07 eV per atom and volumes by 1% on average."}, "notes": ["A learned potential took the relaxation's first steps, and DFT finished it. No distortion of lower symmetry was looked for, except any that an order of spins or orbitals brings, so the crystal may be unstable against one.", "The values with spin–orbit coupling rest on a further run, with no atom moved. All the others leave it out. In our tests on four compounds of Pb, formation energies lay 0.12 eV per atom below measured enthalpies on average without the coupling, and 0.03 below with it.", "The hull is built from a list of measured and predicted phases of these elements, in the same method. Most of those were relaxed by a learned potential and then loosely by DFT, which in a few left the potential's cell as it was.", "Without spin–orbit coupling, which lowers free atoms of Tl, Pb, Bi and Po, the cohesive energy is too high.", "A label such as O1 counts that element's sites, in the structure's order.", "The formation energy is relative to rhombohedral Bi, fcc Ac and O₂ molecules.", "Actinium has no stable isotope, so this crystal is radioactive.", "The gap in r²SCAN is typically 20 to 30% too narrow, by our tests."], "structure": {"cell": {"a": 8.007, "b": 5.859, "c": 8.22, "beta": 101.17}, "sites": [["Bi", "4e", 0.1662, 0.2327, 0.3026], ["Ac", "4e", 0.3461, 0.7337, 0.0966], ["O", "4e", 0.0647, 0.5963, 0.7092], ["O", "4e", 0.1737, 0.15, 0.5563], ["O", "4e", 0.34, 0.0066, 0.8635], ["O", "4e", 0.3812, 0.018, 0.3321]], "relaxed_in": "r²SCAN", "before_relaxation": {"source": "a guess, made by putting other elements into another crystal's structure, and relaxing or resizing it with learned potentials", "space_group": "P2_1/c", "cell": {"a": 7.954, "b": 5.82, "c": 8.193, "beta": 100.48}, "sites": [["Bi", "4e", 0.1647, 0.2321, 0.3057], ["Ac", "4e", 0.3447, 0.7337, 0.0988], ["O", "4e", 0.0673, 0.5961, 0.7039], ["O", "4e", 0.1729, 0.1438, 0.559], ["O", "4e", 0.3394, 0.0038, 0.8671], ["O", "4e", 0.385, 0.0167, 0.3333]]}}, "values": {"formation_energy_eV_per_atom": -2.167, "energy_above_hull_meV_per_atom": 0, "cohesive_energy_eV_per_atom": 5.03, "band_gap_eV": 1.11, "gap_is_direct": true, "least_direct_gap_eV": 1.11, "density_g_per_cm3": 8.78, "volume_Å3_per_atom": 15.76, "magnetic_order": "none", "formation_energy_with_spin_orbit_eV_per_atom": -2.086, "band_gap_with_spin_orbit_eV": 1.1, "least_direct_gap_with_spin_orbit_eV": 1.1, "dimensions_of_bonding": 3, "is_polar": false, "nearest_neighbours_Å": {"Bi–O": 2.06, "Ac–O": 2.49}, "neighbours": {"Bi": "6 O at 2.06 to 2.17 Å [BiO₆ octahedron, angles 76 to 102°]", "Ac": "8 O at 2.49 to 2.90 Å [1 more O at 3.62 Å]", "O1": "2 Bi at 2.09 and 2.17 Å (135° apart) and 1 Ac at 2.78 Å", "O2": "2 Bi at 2.13 and 2.15 Å (148° apart) and 1 Ac at 2.62 Å", "O3": "1 Bi at 2.06 Å and 3 Ac (1 at 2.49, 1 at 2.62 and 1 at 2.90 Å)", "O4": "1 Bi at 2.11 Å and 3 Ac (1 at 2.49, 1 at 2.53 and 1 at 2.69 Å)"}, "shortest_distances_of_other_pairs_Å": {"Bi–Ac": 3.75, "Bi–Bi": 3.94}, "lowest_mixture_of_other_formulas": [{"formula": "Ac2Bi2O7", "space_group": "Ima2", "share_of_atoms": 0.917, "formation_energy_eV_per_atom": -2.326, "structure_is_by_analogy": true}, {"formula": "O2", "space_group": "C2/m", "share_of_atoms": 0.083, "formation_energy_eV_per_atom": -0.028, "structure_is_from": "the Materials Project"}], "energy_above_that_mixture_meV_per_atom": -32}, "notes_on_the_results": {"notes": ["Through its 6 O, Bi shares edges with 4 Ac, and corners with 4 Bi (Bi–O–Bi 135 to 148°) and 2 Ac. Through its 8 O, Ac shares edges with 4 Bi and 6 Ac, and corners with 2 Bi.", "An estimate puts this formula's other structure higher. It rests on a stored DFT result in VASP's r²SCAN, shifted by a fit to the scale of our DFT code's r²SCAN. Only the shift depends on a structure that a learned potential relaxed. The nearest is in space group C2/c, and is estimated to lie about 30 meV per atom higher.", "The relaxed crystal is itself among the listed phases, one built by analogy with a form of PrBiO₄.", "No moments survive from a start with parallel spins.", "The band gap is direct, at Γ."]}, "run_times": {"relaxation_and_ground_state": ["The learned potential PET-MAD, first guess at the structure, which DFT may not use (24 atoms): 14 s on 4 vCPUs (AMD EPYC).", "Our DFT code, r²SCAN single point, 2 runs (24 atoms): 25 s (18 k-points) and 2.2 min (24 k-points, spin-polarised) on 4 vCPUs (Intel Xeon).", "Our DFT code, r²SCAN single point (24 atoms, 120 k-points): 24 s on 16 vCPUs (Intel Xeon).", "Our DFT code, r²SCAN relaxation (24 atoms, 24 k-points, 10 steps): 1.9 min on 16 vCPUs (Intel Xeon).", "Our DFT code, r²SCAN single point with band energies (24 atoms, 24 k-points, bands at 70 k-points): 36 s on 16 vCPUs (Intel Xeon).", "Our DFT code, r²SCAN single point with band energies (24 atoms, 24 k-points, bands at 6 k-points): 66 s on 4 vCPUs (Intel Xeon).", "Our DFT code, r²SCAN+SOC single point with band energies (24 atoms, 18 k-points, bands at 15 k-points): 2.6 min on 16 vCPUs (Intel Xeon).", "Together these used 1.7 vCPU-hours."]}}